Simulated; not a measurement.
{"formula": "CoPd2Al3", "space_group": "P4/mmm", "property": "magnetocrystalline anisotropy and orbital moments", "method": {"name": "r²SCAN with spin–orbit coupling, in the projected form, by second variation, summed by tetrahedra", "program": "dft", "known_error": "On 20 ferromagnetic metals in our tests, given their measured structures and orders, it had the measured easy direction for 16 and the anisotropy constant within a factor of two for 10, but another order can reverse its sign. r²SCAN has no unique form for spins that can tilt. On 60 random magnets with small cells, in the DFT code but with smearing, older PAW data and coarser k-meshes, the spin–orbit part in its multicollinear form, which we trust less, differed from the projected form's by a median of 21%, and had the other sign for 6. In the projected form, second variation came within 10% of self-consistent runs for 56 of the 58 of those that had both."}, "notes": ["In the calculated order, spins are parallel out to 8.45 Å, and opposed in 1/3 of the Co–Co pairs at 8.96 Å and in half at 9.45 Å. The real crystal's pattern can be another.", "The anisotropy is for 0 K, and includes the dipolar energy. We haven't tested the orbital moments against measurements.", "The remaining notes are on the crystal's structure and ground state.", "r²SCAN puts the magnetic metals Cr, Fe and Co too low in energy beside many of their compounds, so one that has been made can seem unstable, most of all where that element is among its competing phases.", "r²SCAN can give a metal moments that are too large, or that the real one lacks, and can choose the wrong order."], "structure": {"cell": {"a": 2.988, "c": 8.959}, "sites": [["Co", "1a", 0, 0, 0], ["Pd", "2g", 0, 0, 0.3292], ["Al", "1d", 0.5, 0.5, 0.5], ["Al", "2h", 0.5, 0.5, 0.1497]], "relaxed_in": "r²SCAN", "starting_structure": "a calculated one from the Alexandria database"}, "values": {"anisotropy_constant_MJ_per_m3": -0.07, "anisotropy_energy_meV_per_magnetic_atom": -0.035, "easy_plane_at_right_angles_to": "c", "direction_is_clear_of_the_k_point_error": true, "orbital_moments_μB": {"spins along c": {"Co": 0.028, "Pd": 0.0}, "spins along a": {"Co": 0.041, "Pd": 0.002}}}, "ground_state": {"method": "r²SCAN", "program": "dft", "energy_above_hull_meV_per_atom": 40, "magnetic_order": "antiferromagnetic"}, "notes_on_the_results": {"notes": ["Spin–orbit coupling is added to the collinear state by second variation. In r²SCAN the spin moments within atomic spheres are Co ±1.04 μB.", "The spins lie in the plane at right angles to c. Along c they cost 0.0351 meV per magnetic atom more, so K = −0.070 MJ/m³, to within about 0.019 from the k-points and how they are summed.", "In meV per magnetic atom, the energy along a less that along c is made of −0.0275 from spin–orbit coupling in second variation with smearing, +0.0025 from removing the smearing and −0.0101 from the dipolar fields between the atoms (without a sample's shape). Half the change in each element's spin–orbit energy is Co −0.0423, Pd +0.0134, Al +0.0004. That splits what two elements cause together equally between them, and would add up to the first part if second order were exact.", "Orbital moments are means over a site's atoms, projected on orthogonalised (Löwdin) atomic orbitals, in second variation, and positive where parallel to the atom's spin.", "The dipolar part is summed over the spin density of the run without spin–orbit coupling. It leaves out each atom's field on itself, taking an atom to be all the points that lie nearest to it. With touching spheres as the atoms, it would be −0.0096 meV per magnetic atom, in place of −0.0101.", "In its projected form, r²SCAN sees the spin density only along the direction that is being tested, so a tilt of the spins away from that direction has no exchange field.", "The finest k-mesh has 4,056 points. The directions' energies are summed on it by tetrahedra, which have no smearing but converge more slowly with the k-mesh. The density, the spin and orbital moments and the elements' shares have a Gaussian smearing of 0.1 eV. The PAW data and the cutoff, of 561 eV, are the defaults of the DFT code."]}, "run_times": {"this_property": ["r²SCAN single point (12 atoms, 507 k-points, spin-polarised): 44 s on 4 vCPUs (Intel Xeon).", "NumPy and SciPy, dipolar sum over the spin density: 9 s on 4 vCPUs (Intel Xeon).", "r²SCAN single point with force-theorem magnetic anisotropy, continued from the converged state (12 atoms, 507 k-points, 4,056-point k-mesh for the non-self-consistent bands, spin-polarised): 12 min on 4 vCPUs (Intel Xeon).", "Together these used 51 vCPU-minutes."]}}